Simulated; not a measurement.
{"what": "Modifying a surface, as before an etch: O replaced by 2 F, on bare α-quartz SiO₂(0001), closed by siloxane bridges", "coverage": "10 exchanges in the cell, which is 7.0 per nm², or 10/7 for each (1×1) cell of the unreconstructed face", "series": "The coverage changes, through 1, 2, 4, 5, 7 and 10 in the cell.", "method": "Plane-wave PAW DFT in our DFT code, with a smooth cutoff centred on 570 eV, a Γ-centred 2×2 mesh, a dipole correction, and Gaussian smearing of 0.02 eV, extrapolated to zero. Slabs and gases were relaxed in r²SCAN+rVV10. RPBE, rev-vdW-DF2 and HSE06 are single points on the r²SCAN+rVV10 structures and lattice, and of those only rev-vdW-DF2 has dispersion. The cell keeps the untreated lattice, so a modified layer can be strained. Energies have no zero-point, thermal or spin–orbit terms, and none is a barrier. Each slab's energy had a search for lower electronic states, spin-polarised ones included (a lighter one in HSE06). Each gas is the lowest of a few shapes, in each functional's own lowest spin, which needn't be the measured ground state.", "starting_surface": "H₁₄O₇₇Si₃₅, over 143.6 Å². The slab was cut from the bulk crystal, with five planes of Si. Its lowest layers are held at the bulk's places, and their cut bonds are capped with OH. Its top was annealed with the learned potential PET-MAD-S 1.6, and r²SCAN+rVV10 then chose among several forms. Its highest filled level lies at its back.", "search": "Basin hopping with short anneals, on the learned potentials PET-MAD-XS and PET-MAD-S (1.6), which have no spin, tried 11,725 structures, with the added atoms on the surface, in its bonds and beneath it. From the lowest, 400 more were tried on another learned potential. The lowest structures from other starting surfaces and with other added elements were also tried here, first on a learned potential. The surface's own atoms could move, but none was added or lost beyond the exchange, which fixes only the net composition. A structure didn't count if a molecule had come off, if two like added atoms had bonded, if one lay among the held atoms, or if it stood over 6 Å above the starting top. DFT calculated 20 of them and relaxed 15, with PET-MAD-S choosing the optimiser's steps. The lowest in this cell needn't be the real surface's form, nor one that it can reach.", "known_errors": "This surface's values haven't been checked against measurements. On elemental metals, r²SCAN+rVV10 overbound 14 measured adatoms by a mean 12% of their bonds (0.41 eV), and RPBE erred by 5%. Against nine measured enthalpies of reactions among main-group gases, the bare electronic energies were off by a mean 2% (0.16 eV) in r²SCAN+rVV10, 8% in RPBE, 5% in rev-vdW-DF2 and 2% in HSE06. Against four of tungsten's fluorides, which also lack spin–orbit coupling, r²SCAN+rVV10 overbound by a mean 7% (0.9 eV). Removal energies haven't been checked against measurements, and aren't etch rates. They can jump by several eV between coverages, with how well the hole heals. Of about 1,600 whose remaining atoms another calculation also reached, a fifth were over 10% lower with the rest in its lowest known form. RPBE's removal energies can be far below the others'. In one test each on Si, TiN and HfO₂, relaxing the slabs in RPBE at its own volume raised them by 1, 5 and 19% (up to 0.65 eV), which closed under a fifth of that difference. A second search, twice as hard and from another seed, ended over 0.05 eV a cell above or below the first in 3 of 78 plain overlayers, and in 33 of 76 rebuilt layers. Those 33 differed by a median 3% of the mean reaction energy (0.04 eV), and four by over 10%. On the same structures and one k-point, VASP differed from our DFT code by a mean 0.7% in both 173 reaction energies (0.01 eV) and 100 removal energies (0.03 eV). Lower structures can still have been missed. A rebuilt layer's shift of levels depends on the structure that its search ended in, which all the methods share. In 76 such layers a second search moved it by a mean 22% (0.24 eV) in r²SCAN+rVV10, and by up to 2 eV, with a change of sign. It moved 78 plain overlayers' shifts by a mean 4%, and seven of those by 0.05 to 0.5 eV.", "lowest_structure_in_r²SCAN+rVV10": "Back bonds broken in the cell, besides those of the atoms that were exchanged: 11. Added atoms that lie beneath a neighbour: 0. Atoms other than H, N, O, S and halogens that lie over 1.2 Å from the starting places that they best match: 14 Si (up to 2.8 Å; 3 lifted by over 1.5 Å, and at most 1.8). With so many moved, another matching of the atoms could give far fewer broken and new bonds. New bonds among the surface's own atoms: 11 Si–O.", "reaction_energies_eV (negative is downhill)": [{"reaction": "O(surface) + 2 HF(g) → 2 F(surface) + H₂O(g)", "mean_from_the_starting_surface": {"r²SCAN+rVV10": -1.41, "RPBE": -1.22, "rev-vdW-DF2": -1.3, "HSE06": -1.23}, "methods_on_its_sign": "they agree", "mean_from_7_to_10_in_the_cell": {"r²SCAN+rVV10": -0.82, "RPBE": -0.66, "rev-vdW-DF2": -0.7, "HSE06": -0.67}}, {"reaction": "O(surface) + F₂(g) → 2 F(surface) + 1/2 O₂(g)", "mean_from_the_starting_surface": {"r²SCAN+rVV10": -4.55, "RPBE": -4.26, "rev-vdW-DF2": -4.3, "HSE06": -4.43}, "methods_on_its_sign": "they agree"}], "taking_off_an_atom": {"about": "The energy to take one atom of the surface into the gas, alone or with ligands from within 5 Å. PET-MAD-S ranked up to 12 unlike atoms that have enough within that reach, mostly with only their own and the nearest others, and DFT relaxed what the easiest of those left behind. That had no further search, so each value is an upper bound on its reaction's energy in this cell. A lone atom was taken from a modified site. Bonds and moves are net changes, since a like atom can drop into the hole. Only these products were tried.", "from_this_surface": [{"leaves_as": "SiF₄(g)", "its_unpaired_electrons_in_r²SCAN+rVV10": 0, "energy_eV": {"r²SCAN+rVV10": 1.87, "RPBE": 0.67, "rev-vdW-DF2": 1.54, "HSE06": 1.17}, "methods_on_the_sign": "they agree", "bonds_cut": {"Si–O": 1, "Si–F": 1}, "net_bonds_gained_by_the_rest": {"Si–O": 1}, "its_ligands": "It had 3 of its 4 ligands, and took 1 from other atoms.", "atoms_tried": 12, "largest_move_of_the_rest_Å": 2.47}]}, "the_modified_layer": {"about": "All in r²SCAN+rVV10, as means over each group. For the surface's own atoms, two numbers are the values before and after the modification. Bonds are judged by distance. A back bond joins two of the starting surface's atoms, other than H and terminal groups, and counts as broken once it's 25% longer or another atom has gone into it. ICOHP (more negative for a stronger covalent bond, and not a bond energy) and the bond order ICOBI come from our DFT code's own, still provisional projection, and compare only between bonds of the same elements. Bader's charges are left out where their basins are in doubt. Löwdin's depend on the projection, and show only trends.", "added_atoms": [{"atoms": "20 F, bonded to 1 Si", "height_over_those_Å": 0.6, "Bader_charge_e": -0.86, "Löwdin_charge_e": -0.47, "F–Si": {"length_Å": 1.568, "ICOHP_eV": -9.2, "ICOBI": 0.69}}], "lowest_and_highest_added_atom_over_the_starting_top_Å": [-1.13, 2.39], "mean_distance_to_the_nearest_like_added_atom_Å": {"F": 2.56}, "the_surface's_atoms": [{"atoms": "3 Si, bonded to 1 F of the added atoms", "rise_Å": -0.85, "Bader_charge_e": [3.35, 3.38], "change_of_Löwdin_charge_e": 0.08, "back_bonds_an_atom": {"before": 4.0, "kept": 2.0, "lost_in_the_exchange": 2.0, "new": {"O": 1.0}}, "kept_back_bonds": {"to": "O", "length_Å": [1.615, 1.601], "ICOHP_eV": [-8.97, -9.32], "ICOBI": [0.744, 0.774]}}, {"atoms": "4 Si, bonded to 2 F of the added atoms", "rise_Å": 0.94, "Bader_charge_e": [3.35, 3.38], "change_of_Löwdin_charge_e": 0.16, "back_bonds_an_atom": {"before": 4.0, "kept": 1.0, "broken": 1.2, "lost_in_the_exchange": 1.8, "new": {"O": 1.0}}, "kept_back_bonds": {"to": "O", "length_Å": [1.6, 1.601], "ICOHP_eV": [-9.26, -9.27], "ICOBI": [0.771, 0.777]}}, {"atoms": "3 lifted Si, bonded to 3 F of the added atoms", "rise_Å": 1.8, "Bader_charge_e": [3.35, 3.39], "change_of_Löwdin_charge_e": 0.23, "back_bonds_an_atom": {"before": 4.0, "kept": 1.0, "broken": 2.0, "lost_in_the_exchange": 1.0}, "kept_back_bonds": {"to": "O", "length_Å": [1.6, 1.594], "ICOHP_eV": [-9.26, -9.34], "ICOBI": [0.771, 0.773]}}], "broken_back_bonds_in_the_cell": 11}, "levels_eV": {"about": "The edges are the highest filled and lowest empty levels on the mesh, from the vacuum over the top face. The whole slab's are often states of its untreated back, so the upper half's take only levels with a third or more of their weight above about the starting slab's middle, and can jump by 1 eV or more as a level crosses that share. They are a thin slab's, which may be surface states, and aren't the bulk's ionisation energy or electron affinity.", "edges": {"r²SCAN+rVV10": {"before": {"whole_slab": [-8.75, -2.26], "upper_half": [-8.84, -1.56]}, "after": {"whole_slab": [-9.37, -2.82], "upper_half": [-9.62, -2.07]}}, "HSE06": {"before": {"whole_slab": [-9.69, -1.99], "upper_half": [-9.74, -1.36]}, "after": {"whole_slab": [-10.33, -2.6], "upper_half": [-10.56, -1.89]}}}, "rise_of_the_vacuum_level_over_the_held_atoms'_potential": {"r²SCAN+rVV10": 0.62, "RPBE": 0.62, "rev-vdW-DF2": 0.58, "HSE06": 0.65}}, "other_structures": {"others_that_r²SCAN+rVV10_relaxed_to_within_0.01_to_0.2_eV_a_cell": 2, "some_with_other_sites_or_bonds (which needn't be the next lowest)": [{"r²SCAN+rVV10_energy_above_this_one_eV_a_cell": 1.07, "added_atoms": "20 F bonded to 1 Si. Broken bonds of the surface's own: 0."}]}, "structure": {"about": "Relaxed in r²SCAN+rVV10, in Cartesian Å, and without its 63 deepest atoms.", "cell": [[12.878, 0.0, 0.0], [-6.439, 11.153, 0.0], [0.0, 0.0, 27.0]], "added": ["F 7.89 3.01 12.32", "F -2.06 11.11 12.31", "F -1.40 6.12 12.29", "F 4.64 7.70 11.50", "F -4.44 10.93 11.50", "F 0.94 4.50 11.50", "F 10.13 1.33 11.48", "F 0.06 9.33 11.48", "F 5.54 2.96 11.39", "F 9.12 6.20 11.38", "F -2.81 9.07 10.98", "F -2.30 4.17 10.90", "F 7.13 1.06 10.85", "F 2.22 2.48 10.66", "F 5.94 5.71 10.66", "F 4.92 10.43 10.65", "F 1.25 7.25 10.65", "F -5.04 10.12 8.95", "F 8.74 5.43 8.81", "F 5.09 2.25 8.80"], "others": ["Si -2.96 10.62 11.14", "Si 7.04 2.61 11.08", "Si -2.30 5.74 11.07", "Si 5.32 7.09 10.24", "Si 1.63 3.87 10.24", "Si 10.81 0.69 10.23", "Si 0.71 8.66 10.22", "O 7.60 3.35 9.78", "O 3.94 0.16 9.78", "O -1.71 6.38 9.74", "O 6.51 8.03 9.71", "O -0.86 1.59 9.71", "O 2.82 4.79 9.70", "O 1.93 9.55 9.69", "O 0.53 3.70 9.07", "O 4.23 6.89 9.07", "O 9.72 0.53 9.05", "O -0.39 8.52 9.05", "Si -1.38 7.36 8.51", "Si 3.21 5.78 8.49", "Si -0.48 2.58 8.49", "Si 2.29 10.55 8.47", "Si 7.81 4.21 8.46", "Si 6.87 8.97 8.46", "Si 4.14 1.03 8.45", "O -2.71 8.03 7.89", "O 2.77 1.64 7.89", "O 6.45 4.82 7.88", "O 7.40 0.08 7.87", "O -1.79 3.28 7.87", "O 1.90 6.48 7.87", "O 5.55 9.65 7.85", "O -0.66 6.51 7.33", "O 8.53 3.32 7.31", "O 7.62 8.12 7.31", "O 4.85 0.15 7.30", "O 0.23 1.74 7.30", "O 3.91 4.93 7.30", "O 3.00 9.72 7.28", "Si -3.79 7.85 6.70", "Si 0.80 6.26 6.70", "Si 10.00 3.07 6.70", "Si -0.12 11.04 6.69", "Si 1.70 1.47 6.69", "Si 5.37 4.66 6.68", "Si 4.47 9.45 6.67", "O 0.86 4.77 6.09", "O 10.05 1.58 6.09", "O -0.07 9.55 6.08", "O 4.52 7.95 6.08", "O 9.13 6.36 6.08", "O -4.69 11.13 6.08", "O 5.42 3.17 6.07"]}, "run_times": ["r²SCAN+rVV10 relaxation of the starting surface in our DFT code, with other functionals' single points (126 atoms): 661 s on 16 vCPUs (AMD EPYC).", "r²SCAN+rVV10 relaxations of a gas in our DFT code, with other functionals' single points, 5 runs (2 to 5 atoms): 69 to 1,851 s each on 8 vCPUs (AMD EPYC).", "relaxations with the treatment undone, on the learned potential PET-MAD-S (1.6): 182 s on 16 vCPUs (AMD EPYC 9755).", "HSE06 single points in our DFT code, from r²SCAN+rVV10's states, 2 runs (126 to 136 atoms): 1,270 to 2,549 s each on 32 vCPUs (AMD EPYC 9755, Intel Xeon).", "basin hopping on the learned potentials PET-MAD-XS and PET-MAD-S (1.6), 2 runs (136 atoms): 4,580 to 4,912 s each on 16 vCPUs (AMD EPYC).", "random changes to structures, with no calculation, 2 runs: 9 to 11 s each on 4 vCPUs (AMD EPYC).", "relaxations with a learned potential, and not DFT, 6 runs (136 atoms): 2 to 32 s each on one shared H100.", "r²SCAN+rVV10 relaxations of a coverage's candidates in our DFT code, with other functionals' single points (136 atoms): 5,335 s on 16 vCPUs (AMD EPYC 9755).", "r²SCAN+rVV10 relaxations of the surfaces that products leave behind, in our DFT code, with other functionals' single points (131 atoms): 1,313 s on 16 vCPUs (Intel Xeon 6975P-C)."]}